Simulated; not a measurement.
{"material": "amorphous Ni₅₇Ta₄₃", "nominal_atomic_percent": {"Ni": 57.0, "Ta": 43.0}, "how_its_cells_were_made": "The learned potential PET-MAD-S 1.6 cooled 6 melts of about 100 atoms (starting temperature 2200 to 2400 K) at 17 to 19 K/ps, with its pressure corrected to DFT's, to 45% of their starting temperature, and then to 300 K in a few ps. VASP, in r²SCAN at one k-point, without spin, then relaxed each glass's atoms and volume at 0 K. So fast a quench leaves more disorder than a real glass has, and the composition may really crystallise or unmix.", "cell": "Number 1 of 6. One cell's values scatter about the glass's.", "atoms_in_the_cell": {"Ni": 56, "Ta": 42}, "structure": {"method": "A learned potential's quench, relaxed in r²SCAN by VASP.", "cubic_cell_side_angstrom": 11.042, "positions_angstrom": {"Ni": [[2.06, 10.61, 9.72], [6.42, 0.49, 3.77], [5.18, 6.71, 4.46], [9.71, 7.25, 10.24], [9.99, 0.9, 2.46], [2.61, 0.87, 5.34], [5.07, 1.77, 2.03], [1.31, 2.26, 10.41], [5.56, 9.08, 3.93], [6.69, 4.72, 8.87], [3.72, 2.38, 10.02], [9.91, 1.73, 11.0], [0.66, 0.2, 0.66], [7.43, 10.14, 5.36], [6.28, 3.61, 6.71], [10.55, 5.11, 2.27], [9.53, 7.36, 7.16], [2.18, 1.53, 8.27], [2.66, 7.13, 0.48], [4.03, 11.04, 3.38], [9.13, 1.23, 7.53], [3.03, 2.87, 1.36], [6.71, 3.38, 2.57], [2.49, 8.46, 8.83], [1.6, 4.21, 8.72], [7.83, 5.54, 10.87], [0.29, 0.99, 6.69], [9.56, 9.94, 6.85], [8.63, 3.57, 0.92], [8.02, 0.5, 9.6], [10.76, 2.82, 8.44], [7.16, 9.93, 7.74], [4.26, 1.97, 6.92], [5.58, 6.1, 7.19], [0.53, 6.29, 0.49], [6.57, 9.77, 10.1], [2.76, 6.44, 4.26], [8.94, 9.26, 9.13], [0.48, 10.41, 5.03], [6.09, 5.76, 1.77], [0.25, 2.09, 4.47], [2.11, 5.57, 6.67], [5.72, 0.99, 10.8], [2.49, 2.97, 3.76], [3.4, 6.36, 8.57], [5.89, 2.33, 8.87], [10.86, 5.22, 6.86], [7.38, 2.42, 4.79], [10.93, 9.67, 2.48], [0.14, 8.9, 8.31], [1.98, 5.16, 2.17], [7.9, 5.47, 6.8], [2.39, 9.44, 1.71], [9.34, 5.17, 8.69], [7.33, 7.37, 3.38], [8.22, 5.36, 2.37]], "Ta": [[4.22, 4.1, 8.33], [2.59, 9.23, 4.28], [0.76, 7.56, 5.93], [9.26, 10.15, 0.39], [4.08, 4.64, 5.59], [5.63, 10.23, 1.6], [4.8, 10.34, 5.94], [2.06, 10.15, 7.1], [7.65, 1.35, 1.33], [4.3, 4.51, 2.76], [10.8, 0.3, 9.13], [9.31, 3.41, 6.28], [0.9, 7.34, 2.87], [4.43, 0.15, 8.73], [8.28, 2.91, 9.4], [9.25, 0.7, 4.9], [6.84, 1.17, 6.91], [2.71, 4.72, 10.85], [4.85, 2.19, 4.53], [3.26, 0.58, 0.6], [9.43, 6.08, 4.66], [5.1, 6.32, 10.39], [1.6, 0.58, 3.02], [9.22, 3.29, 3.39], [0.67, 8.77, 10.97], [0.56, 2.82, 1.72], [0.79, 4.69, 4.41], [5.71, 3.64, 0.15], [5.27, 8.5, 8.3], [6.81, 4.91, 4.55], [7.63, 7.09, 8.84], [4.28, 7.54, 2.27], [1.7, 3.03, 6.44], [0.79, 6.56, 8.85], [7.08, 7.8, 5.94], [4.04, 9.02, 10.75], [10.59, 4.35, 10.59], [6.99, 7.9, 0.63], [8.02, 9.8, 2.83], [9.47, 7.43, 1.72], [9.74, 8.78, 4.6], [3.68, 7.65, 6.26]]}}, "density": {"method": "The volume that VASP's r²SCAN gave after the learned potential's quench.", "known_error": "Against 31 measured amorphous metals it was 3% high on average, and its root-mean-square error in a change was 9%.", "g_per_cm3": 13.4}, "resistivity": {"method": "Calculated by the Kubo–Greenwood formula, in r²SCAN without spin, by our plane-wave PAW DFT code, at 500 eV on a shifted 3×3×3 mesh. The formula's delta function is broadened to a half-width of 0.1 eV at 1/e of its height. The conductivity is averaged over the axes. The structure is VASP's relaxed one, with no thermal motion, so the temperature enters only by the Fermi function. Spin–orbit coupling, localisation beyond the cell, and a real sample's impurities, voids and surfaces are left out.", "known_error": "It narrowly missed our bar on 93 measured amorphous metals with under 40% of Mn, Fe and Co. It was about 10% low on average, and the root-mean-square error of the logarithm was 26% (32% among films), against 53% for one constant. By a split made afterwards, the 71 that are based on transition metals give 21% against 28%, with 83% of clearly different pairs in the right order, where our bar is 85%. All ten that measure over 300 µΩ cm came out at 0.4 to 0.7 of that. Only one of the 93 held nitrogen, and none was a boride or phosphide of an early transition metal.", "at_300_k_microohm_cm": 157.0, "at_other_broadenings_microohm_cm": {"0.05 eV": 160.0, "0.2 eV": 156.0, "0.4 eV": 152.0}, "notes_on_the_results": {"cautions": ["Among the checked alloys that were calculated at 100 to 200 µΩ cm, one constant did as well as this method (22%), so a small difference from another such alloy may not be real."]}}, "density_of_states": {"method": "Our sums over the same levels, in r²SCAN without spin, by our plane-wave PAW DFT code, each broadened by exp(−x²/s²) with s = 0.15 eV, and counting both spins.", "known_error": "It wasn't checked against measurements. A measured Sommerfeld coefficient is larger than the bare one, by the electrons' coupling to vibrations and spins.", "at_the_fermi_level_per_ev_and_atom": 0.83}, "run_times": ["r²SCAN ground state and Kubo–Greenwood sums in our DFT code (98 atoms): 314 s on 16 vCPUs (AMD EPYC)."]}